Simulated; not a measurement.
{"formula": "SrIr", "space_group": "P6_3/mmc", "property": "Mössbauer parameters", "of": {"nucleus": "193Ir"}, "method": {"name": "r²SCAN", "program": "dft", "known_error": "These runs use's own PAW data, which differ from the ground state's."}, "notes": ["Spin–orbit coupling is left out, which can move the gradients at and beside Ir. In our tests it moved some heavy elements' by next to nothing, and Bi's in Bi₂Se₃ by over half."], "values": {"sites": {"Ir": {"isomer_shift_mm_per_s": 2.84, "quadrupole_splitting_mm_per_s": 3.33, "Vzz_1e21_V_per_m2": 21.6, "asymmetry": 0, "Vzz_axis": "along c (towards a neighbouring Ir)"}}}, "structure": {"cell": {"a": 5.133, "c": 4.816}, "sites": [["Sr", "2c", "1/3", "2/3", 0.25], ["Ir", "2a", 0, 0, 0]], "relaxed_in": "r²SCAN", "starting_structure": "a calculated one from the Alexandria database"}, "ground_state": {"method": "r²SCAN", "program": "dft", "energy_above_hull_meV_per_atom": 0, "magnetic_order": "none"}, "notes_on_the_results": {"notes": ["The parameters are for atoms at rest. Velocities are for the γ ray of 73 keV. The splitting has the sign of eQVzz, for the ground level's tabulated quadrupole moment Q of +751 mb (Stone, IAEA, INDC(NDS)-0833, 2021).", "By Löwdin's projections in the DFT code, Ir's d orbitals hold 8.06 electrons, and dxy + dx²−y² − (dxz + dyz)/2 − dz² is +0.59, with z along the axis of Vzz. These counts move charge from anions to cations, so they compare only between sites with like neighbours, and to about 0.03 electron. A positive imbalance makes Vzz more positive, but uneven p orbitals, which aren't counted, often outweigh it.", "The isomer shift is against Ir metal, from the density at the nucleus by a straight line that is fitted to the measured shifts of 7 sites. So few sites make the known error itself unsure, and five of them are complex ions, which we calculated in salts of our own choice."]}, "run_times": {"this_property": ["r²SCAN single point with electric field gradients (4 atoms, 11,132 k-points): 93 s on 4 vCPUs (Intel Xeon).", "r²SCAN single point with electric field gradients on a coarser k-mesh as a check (4 atoms, 4,352 k-points): 24 s on 4 vCPUs (Intel Xeon).", "r²SCAN single point (4 atoms, 2,366 k-points): 18 s on 4 vCPUs (AMD EPYC).", "Together these used 9.0 vCPU-minutes."]}}